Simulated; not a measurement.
{"formula": "LiCl", "space_group": "Fm-3m", "property": "relaxed structure and ground state", "method": {"name": "revPBE", "program": "dft", "in_general": "The crystal is relaxed with density functional theory in a plane-wave PAW code, using revPBE, a GGA functional, with spin. DFT starts from a learned potential's guess (PET-MAD or PET-OMat) where that lies near the starting structure, and from the starting structure too where the guess goes far. A few collinear magnetic orders are tried wherever a moment survives, and the relaxation keeps the starting symmetry unless such an order lowers it. All this is at 0 K, for perfectly ordered crystals, without zero-point energy, spin–orbit coupling, a Hubbard U or long-range dispersion forces."}, "values": {"volume_Å3_per_atom": 18.04, "density_g_per_cm3": 1.95, "formation_energy_eV_per_atom": -1.763, "band_gap_eV": 6.17, "least_direct_gap_eV": 6.17, "magnetic_order": "none"}, "structure": {"cell": {"a": 5.246}, "sites": [["Li", "4a", 0, 0, 0], ["Cl", "4b", 0.5, 0.5, 0.5]], "relaxed_in": "revPBE", "starting_structure": "a measured one from the Crystallography Open Database", "before_relaxation": {"space_group": "Fm-3m", "cell": {"a": 5.143}, "sites": [["Li", "4a", 0, 0, 0], ["Cl", "4b", 0.5, 0.5, 0.5]]}}, "measured": ["Measured at an unlisted temperature: a = 5.143 Å (Physikalische Zeitschrift 24, 209, 1923; COD 1010326). Cells that old were often given in kX units, and so may be 0.2% too short. The relaxed volume is 6.1% larger."], "notes_on_the_results": {"notes": ["Relaxed LiCl: space group Fm-3m, 2 atoms in the primitive cell, 18.04 Å³ per atom, 1.95 g/cm³", "Neighbours: Li has 6 Cl at 2.62 Å [LiCl₆ octahedron]. Cl has 6 Li at 2.62 Å. The shortest Li–Li distance is 3.71 Å.", "Formation energy: −1.763 eV per atom, from bcc Li (space group Im-3m) and Cl₂ molecules.", "Magnetism: no moments survive from a start with parallel spins.", "Band gap (revPBE): 6.17 eV, direct, at Γ."]}, "run_times": {"this_calculation": ["revPBE single point, 2 runs (2 atoms): 2 s (7×7×7 k-mesh, spin-polarised) and 2 s (1,024 k-points) on 4 vCPUs (Intel Xeon).", "revPBE relaxation (2 atoms, 7×7×7 k-mesh, 5 steps): 5 s on 4 vCPUs (Intel Xeon).", "revPBE single point with band energies, 2 runs (2 atoms, 6×6×6 k-mesh): 1 s (bands at 9 k-points) and 2 s (bands at 69 k-points) on 4 vCPUs (Intel Xeon).", "Together these used 48 vCPU-seconds."]}}